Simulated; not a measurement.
{"title": "Diffusion of Cu through AuAl₂, by Al vacancies", "series": ["Cu in intermetallic compounds, on a host atom's site", "Guests in AuAl₂, on the Al site"], "method": "Plane-wave PAW DFT in our DFT code, in a neutral periodic cell of the ideal crystal, of fixed size, at 0 K, with no zero-point energy or spin–orbit coupling. The learned potential PET-MAD-S 1.6 proposed starting structures, and gives none of the values. r²SCAN relaxed them with quicker settings: a 2×2×2 k-mesh, a smearing of 0.2 eV, coarser grids, larger cores for a host's late metals, and plane waves that fade out around 390 eV. r²SCAN's energies are single points at those structures, on a 6×6×6 mesh (interpolated from a coarser one) with that cutoff at 450 eV and a search for lower electronic and magnetic states, and are extrapolated from a smearing of 0.1 eV to none. PBEsol, RPBE and optB86b-vdW gave single points on the coarse mesh, with spin only where r²SCAN has moments and with those structures stretched to each one's own lattice, and take r²SCAN's correction for the mesh.", "search": "The potential found 16 forms and tried 69 paths between them. r²SCAN then made 23 relaxations, screened the saddles that could matter by single points, and made 12 climbing-image elastic bands, from bent starts. No saddle's vibrations were calculated. The search allows one vacancy, within 5.5 Å of the guest, and at most one host atom on a wrong site, so it leaves out clusters of vacancies. This is diffusion through the perfect lattice, while in a real film grain boundaries are often much faster.", "definitions": "The migration barrier is the highest saddle of the lowest path found on which the guest can travel without end, over the defect's lowest form. The pair has to travel as a whole, so the vacancy must also get round the guest, or leave it and come back. A binding energy is positive where the two attract. The activation energies are the highest saddle over the lone guest on its site, with and without the cost of making the vacancy, and hold at low temperature while few guests are paired. But where a vacancy costs less than the binding energy, most guests on these sites are paired in equilibrium, so the one with equilibrium vacancies counts from the pair, and equals the migration barrier. Clusters aren't allowed for. A guest that prefers another sort of site has to pay that difference too. A removed host atom goes to a reservoir at either of two limits. Each is where the host meets that pure element (face-centred cubic Au; face-centred cubic Al) or, if that comes first, where the other element's vacancies cost nothing. Each method has its own limits, which are named as in r²SCAN. These are outer bounds, which ignore antisites, the host's other compounds and any that the guest would form. A relaxation volume is by how much the defect would swell a free crystal, and directions are on the conventional cell's three axes.", "known_errors": "Against measurements, the main method's activation energies with equilibrium vacancies, taken at a pure element's chemical potential or midway between the two and not at these records' narrower limits, were 51% off on average (2.25 eV, and at worst 101% too high, for Mo in MoSi₂) for 10 cases in TiC, ZrC, NbC, NiAl, MoSi₂, TiSi₂, CoSi₂ and TiN, and 9 were too high. That misses our mark for the values. The other functionals erred alike. The cell's size and the search's limits explain a part. The rest, which wasn't tested, is probably that real samples are off stoichiometry, and diffuse by clusters of defects or along boundaries. So diffusion in a real film may be many decades faster. The barrier wasn't checked apart from the other terms. In tests, a final mesh 1.6 times as dense moved 9 barriers by 0.01 eV on average (0.4% of their size, and 0.03 eV at most), and 21 vacancies' formation energies by 0.03 eV on average (1.4% of their size, and 0.13 eV at most). Cells of twice the size moved 14 barriers by 0.09 eV on average (3.0% of their size, and 0.39 eV at most), and 12 vacancies' formation energies by 0.07 eV on average (2.3% of their size, and 0.29 eV at most). VASP in our DFT code's place moved 7 barriers by 0.01 eV on average (0.3% of their size, and 0.02 eV at most), and 4 vacancies' formation energies by 0.01 eV on average (0.3% of their size, and 0.02 eV at most). The search can miss a lower path or form. Of 53 routes that a test searched again, twice as hard and with other potentials, 4 ended with a saddle or a resting form over 0.1 eV lower, and 2 with one that much higher, by up to 23% of the barrier. Binding energies are less sure in proportion. The denser mesh moved 7 of them by 0.03 eV on average (9% of their size, and 0.06 eV at most), and the larger cells moved 10 by 0.04 eV (10%, and 0.14 eV at most).", "doubts": ["Some of these results are doubtful; see the notes after them."], "host": {"name": "AuAl₂", "structure": "fluorite", "space_group": "Fm-3m (225)", "r²SCAN lattice constants, Å": [6.012, 6.012, 6.012], "r²SCAN bulk modulus, GPa": 118, "supercell": "96 sites, at least 12.02 Å from their images", "formation energy, eV per atom": {"r²SCAN": -0.48, "PBEsol": -0.45, "RPBE": -0.42, "optB86b-vdW": -0.44}, "r²SCAN mean Bader charges, e": {"Au": -3.81, "Al": 1.9}, "r²SCAN chemical potentials, in eV from the pure elements'": {"Au-rich": {"Au": 0.0, "Al": -0.73}, "Al-rich": {"Au": -1.45, "Al": 0.0}}}, "values": {"migration barrier, eV": {"r²SCAN": 1.06, "PBEsol": 0.96, "RPBE": 0.88, "optB86b-vdW": 0.94}, "vacancy's formation energy, eV": {"against pure Al": {"r²SCAN": 1.9, "PBEsol": 1.92, "RPBE": 1.49, "optB86b-vdW": 1.74}, "Au-rich": {"r²SCAN": 1.18, "PBEsol": 1.24, "RPBE": 0.86, "optB86b-vdW": 1.08}, "Al-rich": {"r²SCAN": 1.9, "PBEsol": 1.92, "RPBE": 1.49, "optB86b-vdW": 1.74}}, "activation energy with equilibrium vacancies, eV": {"Au-rich": {"r²SCAN": 2.17, "PBEsol": 2.15, "RPBE": 1.69, "optB86b-vdW": 1.96}, "Al-rich": {"r²SCAN": 2.89, "PBEsol": 2.83, "RPBE": 2.32, "optB86b-vdW": 2.62}}, "binding energy of the lowest pair, eV": {"r²SCAN": 0.07, "PBEsol": 0.05, "RPBE": 0.05, "optB86b-vdW": 0.06}, "activation energy at a fixed concentration of vacancies, eV": {"r²SCAN": 0.99, "PBEsol": 0.91, "RPBE": 0.83, "optB86b-vdW": 0.88}, "r²SCAN binding energy of a pair 5.21 Å apart, eV": 0.07, "the path's highest hop that moves the guest": {"in which": "the guest moves 2.51 Å", "its top over the lowest pair, eV": {"r²SCAN": 0.59, "PBEsol": 0.63, "RPBE": 0.54, "optB86b-vdW": 0.63}}, "directions": "That barrier is for travel in all three dimensions.", "agreement": "r²SCAN, PBEsol, RPBE and optB86b-vdW put the migration barrier from 0.88 to 1.06 eV, a spread of 17% of r²SCAN's value."}, "rates": {"about": "Each is log₁₀ of a rate in s⁻¹, as ν exp(−E/kT) with that functional's energy. ν is 4.6 THz, the frequency in a sine-shaped well of the limiting hop's r²SCAN height, length and mass. That leaves out the entropy and the number of equivalent hops, which can add two or more decades, and an error of 0.1 eV is 0.75 decades at 400 °C.", "one pair's passages over the highest saddle": {"100 °C": {"r²SCAN": -1.6, "PBEsol": -0.3, "RPBE": 0.7, "optB86b-vdW": -0.0}, "400 °C": {"r²SCAN": 4.7, "PBEsol": 5.5, "RPBE": 6.0, "optB86b-vdW": 5.6}, "800 °C": {"r²SCAN": 7.7, "PBEsol": 8.2, "RPBE": 8.5, "optB86b-vdW": 8.3}}}, "the lowest form, in r²SCAN": {"form": "The guest is on a site of Al, 0.1 Å from its centre. Empty site: Al (5.3 Å from the guest).", "guest's nearest atoms' distances, Å": {"Au": [2.62, 2.62, 2.62, 2.72], "Al": [2.88, 2.88, 2.89, 3.03, 3.03, 3.03]}, "guest's Bader charge, e": 0.12, "guest's Bader volume, Å³": 15.1, "guest's moment, μB": 0.0, "relaxation volume, Å³": -4.3, "atoms around the guest (x y z from it, Å)": "Au 1.46 -1.47 -1.60; Au 1.47 1.60 1.47; Au -1.60 -1.47 1.47; Au -1.57 1.57 -1.57; Al 2.88 0.05 -0.05; Al -0.06 0.05 2.88; Al -0.06 -2.89 -0.06; Al -0.06 3.03 -0.06; Al -0.06 0.06 -3.03; Al -3.03 0.06 -0.06"}, "the highest saddle, in r²SCAN": {"on a hop in which": "an atom of Al moves 3.01 Å", "that atom's nearest atoms' distances, Å": {"Au": [2.47, 2.49, 2.92], "Al": [2.78, 2.86, 3.06], "Cu": [2.87]}, "guest's nearest atoms' distances, Å": {"Au": [2.64, 2.64, 2.65, 2.69], "Al": [2.87, 2.87, 2.93, 2.97, 3.02, 3.07]}, "guest's Bader charge, e": 0.07, "guest's Bader volume, Å³": 15.4, "guest's moment, μB": 0.0, "relaxation volume, Å³": -1.4, "atoms around the guest (x y z from it, Å)": "Au -1.46 1.58 -1.52; Au 1.55 -1.54 -1.48; Au -1.43 -1.44 1.71; Au 1.60 1.51 1.55; Al -1.62 -2.29 -0.60; Al -2.87 0.10 0.08; Al 0.06 0.01 -2.93; Al 0.09 2.97 0.02; Al 3.02 -0.01 0.03; Al 0.12 0.05 3.07"}, "path": {"about": "Energies here are r²SCAN's with the quicker settings, over form A, which is the lowest with the final ones. These hops can be repeated without end, and each round advances the guest by 3.01 Å along [1 0 0] on average.", "forms": {"A": {"energy, eV": 0.0, "form": "The guest is on a site of Al, 0.1 Å from its centre. Empty site: Al (5.3 Å from the guest)."}, "B": {"energy, eV": 0.02, "form": "The guest is on a site of Al, 0.03 Å from its centre. Empty site: Al (4.2 Å from the guest)."}, "C": {"energy, eV": 0.02, "form": "The guest is on a site of Al, 0.08 Å from its centre. Empty site: Al (3.1 Å from the guest)."}, "D": {"energy, eV": 0.25, "form": "The guest lies off the sites, 2.53 Å from the nearest. Empty sites: Al (2.5 Å from the guest), Al (2.5 Å from the guest)."}}, "hops": [{"from": "B", "to": "C", "in which": "an atom of Al moves 3.01 Å", "top, eV": 1.07}, {"from": "C", "to": "B", "in which": "an atom of Al moves 3.01 Å", "top, eV": 1.07}, {"from": "B", "to": "D", "in which": "the guest moves 2.51 Å", "top, eV": 0.46}, {"from": "D", "to": "B", "in which": "the guest moves 2.51 Å", "top, eV": 0.46}]}, "notes_on_the_results": {"doubts": ["A host atom's hop limits the path, and atoms can take wrong sites well under its top. Cycles with two host atoms on wrong sites weren't tried, so the barrier is an upper bound."]}, "run_times": ["r²SCAN relaxation of the perfect supercell, in our DFT code (96 atoms): 43 s on 16 vCPUs (AMD EPYC).", "r²SCAN single points at the full cutoff, on the fine mesh with a search for lower electronic states, and on the coarse mesh, in our DFT code, 9 runs (95 to 96 atoms): 25 to 30 s each on one H100.", "single points in PBEsol, RPBE, optB86b-vdW, in our DFT code, 4 runs (95 to 96 atoms): 11 to 29 s each on one H100.", "relaxations of a reference crystal or molecule in each functional, in our DFT code, 8 runs (1 to 3 atoms): 5 to 14 s each on 8 vCPUs (AMD EPYC, Intel Xeon).", "a search for forms and paths with the learned potential PET-MAD-S 1.6, which only proposes structures (95 atoms): 942 s on 8 vCPUs (Intel Xeon).", "a stretch of the search for the lowest path, which is many r²SCAN relaxations and elastic bands, in our DFT code (95 atoms): 213 s on one H100.", "a search for single sites' forms with the learned potential PET-MAD-S 1.6, which only proposes structures, 2 runs (95 to 96 atoms): 62 to 202 s each on 4 vCPUs (AMD EPYC, Intel Xeon).", "r²SCAN relaxations of one site, in our DFT code, 2 runs (95 to 96 atoms): 52 to 123 s each on 8 vCPUs (AMD EPYC, AMD EPYC 9755)."]}